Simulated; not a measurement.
{"formula": "ScTiCo4", "space_group": "F-43m", "property": "relaxed structure and formation energy", "method": {"name": "r²SCAN", "program": "dft", "known_error": "On magnetic metals in our tests, it missed measured formation enthalpies by 0.08 eV per atom and volumes by 2% on average. Its competing phases and elements may have used any of our builds. Put on one zero, their energies agreed within 0.13 meV per atom in nine of ten, but about one magnetic run in fifty ended in another state."}, "notes": ["A learned potential took the relaxation's first steps, and DFT finished it. No distortion of lower symmetry was looked for, except any that an order of spins or orbitals brings, so the crystal may be unstable against one.", "The hull is built from a list of measured and predicted phases of these elements, in the same method. Most of those were relaxed by a learned potential and then loosely by DFT, which in a few left the potential's cell as it was.", "In our tests the cohesive energies of 22 transition metals missed by 0.4 eV per atom on average, and a compound carries its elements' errors in proportion.", "The states at the Fermi level are averaged over about 0.1 eV.", "The formation energy is relative to hcp Sc (ferromagnetic in r²SCAN, unlike the real metal; the moments lower that metal by about 40 meV per Sc atom), ω-Ti (lower in r²SCAN than its usual form) and ferromagnetic fcc Co (lower in r²SCAN than its usual form).", "Our list of phases has no other structure of this formula, so none was compared.", "r²SCAN puts the magnetic metals Cr, Fe and Co too low in energy beside many of their compounds, so one that has been made can seem unstable, most of all where that element is among its competing phases. In our tests, the formation energies of CoSb, Co₂P, Zr₂Co, HfCo₂, FeGe, FeSi and Cr₃Si lay about 0.1 to 0.2 eV per atom above measured ones, but those of Pt's alloys with Cr or Fe (CrPt₃, FePt, FePt₃ and Fe₃Pt) lay about as far below.", "r²SCAN can give a metal moments that are too large, or that the real one lacks, and can choose the wrong order."], "values": {"formation_energy_eV_per_atom": -0.233, "energy_above_hull_meV_per_atom": 41, "cohesive_energy_eV_per_atom": 4.84, "band_gap_eV": 0.0, "states_at_fermi_level_per_eV_per_atom": 0.88, "unenhanced_sommerfeld_coefficient_mJ_per_K2_per_mol_of_atoms": 2.07, "density_g_per_cm3": 6.97, "volume_Å3_per_atom": 13.05, "magnetic_order": "ferrimagnetic", "kind_of_order_is_decided_in_this_method": true, "net_moment_μB_per_formula_unit": 3.93, "dimensions_of_bonding": 3, "is_polar": false, "nearest_neighbours_Å": {"Co–Co": 2.4, "Sc–Co": 2.82, "Ti–Co": 2.82}, "neighbours": {"Sc": "12 Co at 2.82 Å and 4 Ti at 2.94 Å", "Ti": "12 Co at 2.82 Å and 4 Sc at 2.94 Å", "Co": "6 Co at 2.40 Å, 3 Sc at 2.82 Å and 3 Ti at 2.82 Å [icosahedron]"}, "lowest_mixture_of_other_formulas": [{"formula": "ScCo2", "space_group": "Fd-3m", "share_of_atoms": 0.5, "formation_energy_eV_per_atom": -0.275, "structure_is_from": "the Materials Project"}, {"formula": "TiCo", "space_group": "Pm-3m", "share_of_atoms": 0.333, "formation_energy_eV_per_atom": -0.408, "structure_is_from": "the Materials Project"}, {"formula": "Co", "share_of_atoms": 0.167}], "energy_above_that_mixture_meV_per_atom": 41}, "structure": {"cell": {"a": 6.79}, "sites": [["Sc", "4a", 0, 0, 0], ["Ti", "4c", 0.25, 0.25, 0.25], ["Co", "16e", 0.625, 0.625, 0.625]], "relaxed_in": "r²SCAN", "before_relaxation": {"source": "a calculated one from the Alexandria database", "space_group": "F-43m", "cell": {"a": 6.772}, "sites": [["Sc", "4a", 0, 0, 0], ["Ti", "4c", 0.25, 0.25, 0.25], ["Co", "16e", 0.625, 0.625, 0.625]]}}, "run_times": {"relaxation_and_ground_state": ["The learned potential PET-OMat, first guess at the structure, which DFT may not use (6 atoms): 8 s on 4 vCPUs (AMD EPYC).", "r²SCAN single point (6 atoms, 5×5×5 k-mesh, spin-polarised): 14 s on 4 vCPUs (Intel Xeon).", "r²SCAN relaxation (6 atoms, 8×8×8 k-mesh, spin-polarised, 5 steps): 18 s on 4 vCPUs (Intel Xeon).", "r²SCAN relaxation, 2 runs (6 atoms, 8×8×8 k-mesh, spin-polarised): 11 s (2 steps) and 18 s (8 steps) on 16 vCPUs (AMD EPYC).", "r²SCAN single point, 13 runs: from 4 s (6 atoms, 8×8×8 k-mesh, light settings) to 42 s (6 atoms, 1,152 k-points, spin-polarised) on 4 vCPUs (AMD EPYC), summing to 3.5 min.", "r²SCAN single point (12 atoms, 256 k-points, spin-polarised, light settings): 16 s on 16 vCPUs (AMD EPYC).", "r²SCAN single point with band energies (6 atoms, 10×10×10 k-mesh, bands at 108 k-points, spin-polarised): 31 s on 4 vCPUs (Intel Xeon).", "Together these used 31 vCPU-minutes."]}}